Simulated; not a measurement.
{"formula": "Ca3Zr2O7", "space_group": "Cmcm", "property": "dielectric response", "method": {"name": "r²SCAN perturbation theory, at 0 K", "program": "dft", "known_error": "In our tests against measurements, in r²SCAN, electronic permittivities under 5, in transition metals' compounds, were typically 10% off (4 crystals)."}, "notes": ["The indices and the reflectance, at normal incidence, hold well below the gap and above the vibrations, and the polarisability is by Clausius and Mossotti's relation. A single permittivity is a mean over directions, and the single index and the reflectance follow from the mean electronic permittivity. The principal indices are listed lowest first, and the birefringence is their spread.", "Tensors have x along a and y in the plane of a and b, and a Born tensor is that of the atom at its site's listed position, with a row for each direction of the field. An element's sites are numbered in the structure's order.", "The listed frequencies are harmonic, at Γ and transverse, with each degenerate set given once, and a negative one is imaginary. Stability away from Γ wasn't calculated.", "The remaining notes are on the crystal's structure and ground state.", "The gap in r²SCAN is typically 20 to 30% too narrow, by our tests."], "caution": "The crystal's structure or ground state is in some doubt; see the notes after the results.", "values": {"static_permittivity": null, "electronic_permittivity": 3.99, "ionic_permittivity": null, "refractive_index": 2.0, "principal_refractive_indices": [1.978, 2.007, 2.009], "birefringence": 0.031, "reflectance_below_the_gap": 0.111, "electronic_polarisability_Å3_per_formula_unit": 19.5, "static_permittivity_tensor": null, "electronic_permittivity_tensor": [[4.03, 0, 0], [0, 4.04, 0], [0, 0, 3.91]], "born_charges_e": [{"site": "Ca1", "mean": 2.4, "tensor": [[2.21, 0, 0], [0, 2.56, 0], [0, 0, 2.44]]}, {"site": "Ca2", "mean": 2.42, "tensor": [[2.62, 0.16, 0], [-0.03, 2.45, 0], [0, 0, 2.19]]}, {"site": "Zr", "mean": 5.53, "tensor": [[5.41, 0.4, 0], [-0.52, 5.75, 0], [0, 0, 5.43]]}, {"site": "O1", "mean": -2.65, "tensor": [[-4.1, 0, 0], [0, -2.16, 0], [0, 0, -1.68]]}, {"site": "O2", "mean": -2.64, "tensor": [[-1.8, 0, 0], [0, -3.04, 1.11], [0, 1.25, -3.08]]}, {"site": "O3", "mean": -2.69, "tensor": [[-1.69, 0, 0], [0, -3.22, -1.23], [0, -1.35, -3.15]]}, {"site": "O4", "mean": -2.5, "tensor": [[-3.58, -0.25, 0], [-0.26, -2.14, 0], [0, 0, -1.77]]}], "infrared_active_frequencies_cm-1": [-143, -90, 156, 172, 189, 191, 194, 211, 214, 220, 234, 236, 267, 282, 302, 323, 345, 361, 382, 435, 448, 490, 502, 524, 553, 581, 693, 784], "permittivity_that_each_adds": null, "other_optical_frequencies_cm-1": [-126, -67, -49, 95, 97, 101, 144, 146, 154, 167, 181, 182, 190, 191, 225, 229, 237, 240, 242, 262, 268, 278, 305, 312, 316, 345, 357, 378, 387, 391, 404, 426, 431, 458, 470, 496, 531, 549, 579, 623, 787], "highest_polar_longitudinal_frequency_cm-1": 787}, "structure": {"cell": {"a": 19.847, "b": 5.753, "c": 5.738}, "sites": [["Ca", "4c", 0, 0.2217, 0.25], ["Ca", "8g", 0.1923, 0.2435, 0.25], ["Zr", "8g", 0.1014, 0.745, 0.25], ["O", "4c", 0, 0.6296, 0.25], ["O", "8e", 0.0763, 0, 0], ["O", "8e", 0.3726, 0, 0], ["O", "8g", 0.2008, 0.8529, 0.25]], "relaxed_in": "r²SCAN", "starting_structure": "a calculated one from the Materials Project"}, "ground_state": {"method": "r²SCAN", "program": "dft", "energy_above_hull_meV_per_atom": 61, "magnetic_order": "none"}, "notes_on_the_results": {"notes": ["The static permittivity is too unsure to count as a result. A vibration at Γ is imaginary, at 143i cm⁻¹, so in r²SCAN the crystal would distort, unless zero-point motion or heat holds it. The ions' response holds only at a minimum. Moving the atoms along the vibration at 143i cm⁻¹ would lower the space group to Cmc2_1. From the electrons and the real vibrations alone, the static permittivity would be 18.2 along a, 20.3 along b and 15.1 along c, with a mean of 17.9.", "The lowest optical vibration's kinetic energy is 63% O and 37% Ca, and the highest one's 100% O.", "By site, the lowest vibration's kinetic energy is 36% O4, 33% Ca2, 14% O3 and 12% O2.", "The structure's symmetry forbids piezoelectricity.", "The remaining notes are on the crystal's structure and ground state.", "Another structure of this formula, one built by analogy in space group Cmc2_1, lies 37 meV per atom below the crystal."]}, "run_times": {"this_property": ["r²SCAN DFPT Γ-point phonons, permittivity and Born charges with their ground state (24 atoms, 32 k-points, further k-points of its own for the field's response): 56 s on 16 vCPUs (AMD EPYC)."]}}